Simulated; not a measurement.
{"film": "amorphous Ga–Zn oxide (Ga:Zn = 5:1)", "defect": "one added H", "method": "Plane-wave PAW DFT in VASP 6.6.1, with the potentials In_d, Ga_d_GW, Zn, O and H, at 450 eV, in a periodic amorphous cell of about 72 metal atoms, made self-consistent at the one k-point (¼, ¼, ¼). Each run begins with a rough one in PBEsol, which in a charged cell gives a BRMIX warning, as it starts from neutral atoms. Every run is a single point at a structure that r²SCAN relaxed in our DFT code, in a cell that a learned potential had quenched. A defect's structure is a minimum from a search about one site. It needn't be the lowest there, nor its charge the stable one. The cell has one defect for about 100 O, and a uniform background cancels any charge. Its O are matched to the perfect film's by the least movement, which also names any vacant site, and a distance from the defect is from the nearest of that site and its H. r²SCAN and LAK are meta-GGAs, and HSE06 is a screened hybrid. A quadrupole coupling, as NMR sees it, is C_Q = eQV_zz/h, where V_zz is the largest principal value in size of the electric field gradient at the nucleus, with the atoms at rest and no spin. η is that tensor's asymmetry, from 0 to 1, and near 1 the sign of C_Q means little. Q is 2.85783 for ²H, −25.58 for ¹⁷O, 772 for ¹¹⁵In, 107 for ⁷¹Ga and 122 for ⁶⁷Zn, in mb (Pyykkö, Mol. Phys. 116, 1328, 2018), the last good to 8%. The cores are frozen, so their polarisation is left out. The atoms described are any H, any hydroxyl's O, the nearest metal to any H on metal and, where electrons are trapped, the nearby metal or pair of metals whose spheres gain most s electrons in r²SCAN. Beside an H, those must also match the metals that hold the electrons in our DFT code. If that leaves no O or no metal, the most changed one is added, which is that within 4 Å whose 1s level the defect moves most, up or down. In, Ga and Zn count as bonded to O within 2.65, 2.35 and 2.5 Å, and to H within 2.45, 2.2 and 2.25, and H to O within 1.3.", "film's_making": "The film is modelled by 8 cubic, periodic and stoichiometric cells of 174 atoms, with no surface and no hydrogen of their own. A learned potential cooled each from a melt, at 10 K/ps from 1,900 to 700 K, at no pressure. r²SCAN relaxed the cells to zero pressure, though a cube keeps a shear stress of about 1 GPa, and aged them: it put a vacancy (neutral, and +2) or a proton at each O, or a hydride beside each metal atom, relaxed, undid that and relaxed again, and kept any form that was over 0.04 eV lower with no O–O or metal–metal bond. A wider search can still find lower ones. A sputtered or ALD film isn't made so, and its structure may differ.", "known_errors": "Against PySCF's r²SCAN with all electrons in 11 small molecules, the gradients at In, Ga and Zn were on average 10 to 12% too small with the usual potentials, and 2 to 4% with semicore ones, which free the next s and p shells. With either they were about 4% too small at O, and 3% too large at H. In four cells of amorphous InGaZnO₄, semicore potentials raised In's by 10%, Ga's by 9% and Zn's by 4%. No value here is corrected for that. In five defects' cells with the usual potentials, a cutoff of 600 eV or four k-points moved an element's in r²SCAN by under 1% on average. No larger cell was tried, and no second code has repeated a film.", "lab_check": "Against seven measured couplings of Zn, Ga and O in crystalline oxides and hydroxides, r²SCAN's median miss was 20%, which misses our bar of 15%, LAK's 20% and HSE06's 18%. r²SCAN's were 20 to 26% too small at three Ga, 43% at the one Zn, and up to 17% too large at three O. With semicore potentials, which we tried afterwards, its median miss was 18%. We found none at In or H, or in a film.", "series": "Quadrupole couplings: added H atoms in amorphous Ga–Zn oxide (Ga:Zn = 5:1)", "cell": {"name": "cell 2, site 161", "atoms_with_no_defect": "Ga60 Zn12 O102", "side_Å": 12.89, "film's_density_g/cm³": 5.2}, "charge": "−1", "hydrogen_is": "H on metal", "atoms_within_4_Å_of_the_defect_or_described_below,_by_their_numbers_in_this_cell,_xyz_in_Å": "H 174: 0.00 0.00 0.00; Ga 26: 0.89 -0.41 -1.23; Ga 3: -0.29 2.05 0.35; O 91: 0.91 1.57 1.67; O 130: -0.15 2.28 -1.45; O 96: 1.61 -2.05 -0.80; O 84: -0.14 -0.32 -2.76; O 73: -2.58 -1.10 -0.09; O 163: -1.95 1.78 1.10; O 119: 2.23 0.78 -1.67; O 161: -0.28 -2.22 1.90; Ga 54: 1.31 -2.49 1.00; Ga 16: -1.67 -2.56 0.71; O 166: 2.36 -1.22 1.83; Zn 62: -1.23 1.27 -2.73; Ga 37: -3.18 0.39 0.89; Ga 30: 2.25 0.53 2.52; Ga 50: 1.60 2.51 -1.96; O 99: -0.75 -3.49 -0.51; O 87: -0.08 3.83 1.05", "about_this_form": ["This form came from a search for H on metal, which usually isn't the lowest at this charge: in r²SCAN a hydroxyl beside a metal–metal bond is often lower.", "The film doesn't go back once this defect is undone, so its changes include a lasting rearrangement."], "nuclei": [{"nucleus": "²H of atom 174", "is": "an H on metal", "neighbours_(and_how_many_O_each_metal_has)": "Ga at 1.57 Å (3 O), Ga at 2.10 Å (4 O); nearest O at 2.46 and 2.71 Å", "C_Q_MHz": {"r²SCAN": 0.073, "LAK": 0.076, "HSE06": 0.074}, "η": {"r²SCAN": 0.24, "LAK": 0.25, "HSE06": 0.26}}, {"nucleus": "¹⁷O of atom 91", "is": "the most changed O within 4 Å", "neighbours_(and_how_many_O_each_metal_has)": "Ga at 1.84 Å (4 O), Ga at 1.88 Å (4 O), Ga at 1.90 Å (5 O)", "from_the_defect_Å": 2.46, "in_the_perfect_film": "Ga at 1.85 Å (4 O), Ga at 1.89 Å (4 O), Ga at 1.97 Å (4 O)", "moved_from_there_Å": 1.62, "in_the_perfect_film_in_r²SCAN": {"C_Q_MHz": 5.74, "η": 0.26}, "C_Q_MHz": {"r²SCAN": 5.7, "LAK": 5.31, "HSE06": 5.91}, "η": {"r²SCAN": 0.31, "LAK": 0.3, "HSE06": 0.32}}, {"nucleus": "⁷¹Ga of atom 26", "is": "the nearest metal to an H on metal", "neighbours": "O at 1.84, 1.84 and 1.85 Å; H at 1.57 Å; nearest metal Ga at 3.08 Å", "from_the_defect_Å": 1.57, "in_the_perfect_film": "O at 1.83, 1.84, 1.84 and 1.89 Å; nearest metal Ga at 3.05 Å", "moved_from_there_Å": 0.28, "in_the_perfect_film_in_r²SCAN": {"C_Q_MHz": 12.3, "η": 0.2}, "C_Q_MHz": {"r²SCAN": -13.4, "LAK": -13.1, "HSE06": -13.4}, "η": {"r²SCAN": 0.79, "LAK": 0.8, "HSE06": 0.83}}], "other_atoms_within_4_Å": {"columns": "the atom (and its neighbours), its distance from the defect in Å, C_Q in MHz in the perfect film in r²SCAN, the same here in r²SCAN, LAK and HSE06, and η here in r²SCAN", "rows": ["Ga 3 (4 O and 1 H, was 4 O) 2.10 11.9 -17.7 -17.9 -18.5 0.97", "O 130 (Ga2Zn) 2.71 -4.87 4.73 4.45 4.85 0.83", "O 96 (Ga3) 2.73 6.41 6.32 5.92 6.53 0.13", "O 84 (Ga2Zn) 2.78 5.11 5.19 4.80 5.40 0.30", "O 73 (Ga3) 2.81 5.14 5.18 4.88 5.32 0.23", "O 163 (Ga3) 2.86 5.78 6.06 5.60 6.31 0.21", "O 119 (Ga3) 2.89 5.10 5.02 4.65 5.25 0.32", "O 161 (Ga3) 2.94 5.65 5.68 5.34 5.87 0.21", "Ga 54 (4 O) 2.99 19.0 14.7 14.7 15.1 0.09", "Ga 16 (4 O) 3.14 19.6 -19.0 -19.0 -19.7 0.90", "O 166 (Ga3) 3.23 5.94 5.76 5.34 5.99 0.62", "Zn 62 (4 O) 3.25 40.3 -28.9 -28.9 -30.3 0.66", "Ga 37 (4 O) 3.33 -16.7 -15.4 -15.3 -15.9 0.32", "Ga 30 (5 O, was 4 O) 3.42 22.3 12.1 12.1 12.5 0.77", "Ga 50 (4 O) 3.57 20.0 15.3 15.2 15.6 0.69", "O 99 (Ga2) 3.61 -5.42 -5.65 -5.30 -5.88 0.66", "O 87 (Ga3) 3.97 4.68 3.21 3.03 3.31 0.32"]}, "run_times": ["r²SCAN ground state, with core levels and field gradients, in VASP, 2 runs (174 to 175 atoms): 493 to 535 s each on 16 vCPUs (Intel Xeon).", "LAK ground state, with core levels and field gradients, in VASP (175 atoms): 647 s on 16 vCPUs (AMD EPYC).", "HSE06 ground state, with core levels and field gradients, in VASP (175 atoms): 4,688 s on 16 vCPUs (AMD EPYC)."]}